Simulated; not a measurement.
{"formula": "Y5Ni2Sb", "space_group": "I4/mcm", "property": "electric field gradients and quadrupole couplings", "method": {"name": "r²SCAN", "program": "our DFT code", "known_error": "In our tests on 74 crystals, 83 quadrupole couplings of various elements lay typically 10% from the measured ones, and within 25% four times in five, though small ones can be far off."}, "notes": ["The gradients are for atoms at rest. Vzz is the tensor's principal value of largest size. A coupling is the size of eQVzz/h, for the isotope's tabulated quadrupole moment Q (Stone, IAEA, INDC(NDS)-0833, 2021). A site's number counts its element's sites in the structure's order.", "Spin–orbit coupling is left out, which can move the gradients at and beside Sb. In our tests it moved some heavy elements' by next to nothing, and Bi's in Bi₂Se₃ by over half.", "The gradient at Ni is less sure than the known error says. In our repeats of gradients over 0.3 × 10²¹ V/m² that passed our other checks, our DFT code's and VASP's sizes differed by over a quarter at 17 of 48 sites of Ni and 12 of 44 of Ir, against 4% of all others."], "caution": "Some of these results are doubtful; see the notes after them.", "values": {"sites": {"Y1": {"Vzz_1e21_V_per_m2": 5.63, "asymmetry": 0.0}, "Y2": {"Vzz_1e21_V_per_m2": -2.19, "asymmetry": 0.97}, "Ni": {"Vzz_1e21_V_per_m2": 2.99, "asymmetry": 0.96, "isotope": "61Ni", "quadrupole_coupling_size_MHz": 11.7, "highest_NQR_line_MHz": 6.69}, "Sb": {"Vzz_1e21_V_per_m2": 0.85, "asymmetry": 0.0, "Vzz_axis": "along c (towards a neighbouring Y)", "isotope": "121Sb", "quadrupole_coupling_size_MHz": 11.2, "highest_NQR_line_MHz": 3.35}}}, "structure": {"cell": {"a": 7.671, "c": 13.292}, "sites": [["Y", "4c", 0, 0, 0], ["Y", "16l", 0.1565, 0.6565, 0.1368], ["Ni", "8h", 0.3692, 0.8692, 0], ["Sb", "4a", 0, 0, 0.25]], "relaxed_in": "r²SCAN", "starting_structure": "a calculated one from the Materials Project"}, "ground_state": {"method": "r²SCAN", "program": "our DFT code", "energy_above_hull_meV_per_atom": 16, "magnetic_order": "none"}, "notes_on_the_results": {"notes": ["By Löwdin's projections, Sb's p orbital along the axis of Vzz holds 1.31 electrons, and the two across it 1.32 each on average. These counts move charge from anions to cations, so they compare only between sites with like neighbours, and to about 0.03 electron. In our tests an imbalance of under 0.2 electron followed the gradient poorly.", "At Y1, Y2 and Ni, a coarser mesh of k-points may change the gradient by up to a quarter, or by 0.04 × 10²¹ V/m² where it is small.", "Where the asymmetry is near 1, Vzz's sign and axis say little."]}, "run_times": {"this_property": ["Our DFT code, r²SCAN single point with electric field gradients (16 atoms, 600 k-points): 20 s on 16 vCPUs (AMD EPYC).", "Our DFT code, r²SCAN single point with electric field gradients (16 atoms, 245 k-points): 34 s on 4 vCPUs (AMD EPYC).", "Our DFT code, r²SCAN single point (16 atoms, 245 k-points): 45 s on 4 vCPUs (AMD EPYC).", "Together these used 11 vCPU-minutes."]}}